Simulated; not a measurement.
{"formula": "YPdAg2", "space_group": "I4/mmm", "property": "electric field gradients and quadrupole couplings", "method": {"name": "r²SCAN", "program": "our DFT code", "known_error": "In our tests on 74 crystals, 83 quadrupole couplings of various elements lay typically 10% from the measured ones, and within 25% four times in five, though small ones can be far off."}, "notes": ["The gradients are for atoms at rest. Vzz is the tensor's principal value of largest size. A coupling is the size of eQVzz/h, for the isotope's tabulated quadrupole moment Q (Stone, IAEA, INDC(NDS)-0833, 2021).", "The gradient at Pd is what is left of large parts that cancel. In our repeats of gradients over 0.3 × 10²¹ V/m² that passed our other checks, our DFT code's and VASP's sizes differed by over a quarter at 3 of 36 sites of Pd and 12 of 55 of Pt."], "caution": "Some of these results are doubtful; see the notes after them.", "structure": {"cell": {"a": 4.053, "c": 9.184}, "sites": [["Y", "2a", 0, 0, 0], ["Pd", "2b", 0, 0, 0.5], ["Ag", "4d", 0, 0.5, 0.25]], "relaxed_in": "r²SCAN", "starting_structure": "a calculated one from the Alexandria database"}, "values": {"sites": {"Y": {"Vzz_1e21_V_per_m2": 1.04, "asymmetry": 0.0}, "Pd": {"Vzz_1e21_V_per_m2": -14.5, "asymmetry": 0.0, "Vzz_axis": "along c", "isotope": "105Pd", "quadrupole_coupling_size_MHz": 232, "highest_NQR_line_MHz": 69.6}, "Ag": {"Vzz_1e21_V_per_m2": 0.13, "asymmetry": 0.0}}}, "ground_state": {"method": "r²SCAN", "program": "our DFT code", "energy_above_hull_meV_per_atom": 13, "magnetic_order": "none"}, "notes_on_the_results": {"notes": ["By Löwdin's projections, Pd's d orbitals hold 9.40 electrons, and dxy + dx²−y² − (dxz + dyz)/2 − dz² is −0.05, with z along the axis of Vzz. These counts move charge from anions to cations, so they compare only between sites with like neighbours, and to about 0.03 electron. A positive imbalance makes Vzz more positive, but uneven p orbitals, which aren't counted, often outweigh it.", "At Y and Ag, a coarser mesh of k-points may change the gradient by up to a quarter, or by 0.04 × 10²¹ V/m² where it is small."]}, "run_times": {"this_property": ["Our DFT code, r²SCAN single point with electric field gradients (4 atoms, 13,824 k-points): 16 s on 16 vCPUs (AMD EPYC).", "Our DFT code, r²SCAN single point with electric field gradients (4 atoms, 5,488 k-points): 25 s on 4 vCPUs (AMD EPYC).", "Our DFT code, r²SCAN single point (4 atoms, 3,200 k-points): 27 s on 4 vCPUs (AMD EPYC).", "Together these used 7.7 vCPU-minutes."]}}